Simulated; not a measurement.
{"film": "amorphous silicon oxycarbide with 9% C and no H", "gas": "Ar", "method": "Plane-wave PAW DFT in VASP 6.6.1, at Γ, in fixed periodic cells with one neutral molecule or atom of the gas. The learned potential PET-MAD-S 1.6, with D3, proposed the sites and paths, and chose the optimiser's steps. Any structure here was then relaxed on r²SCAN+rVV10's own forces, with a cutoff of 400 eV and VASP's standard PAW datasets for most non-metals. Those settings also gave the vibrations, and leave multiple bonds such as N₂'s about 1% too long. Energies are single points at those structures, with more accurate datasets and a cutoff of 600 eV, in r²SCAN+rVV10, rev-vdW-DF2, PBE0-D3(BJ) and r²SCAN. The last lacks long-range dispersion, and any of them may prefer another site or path than the first's. Spin is assumed to be absent. Energies have no zero-point or thermal term, unless they say so.", "cells": "The film is modelled by 5 periodic cells, with no surface, which were chosen from 12 for a low energy and a wide gap. Each was built from chosen groups, with no dangling bond, by Wooten, Winer and Weaire's bond switching on our own rough springs, at a chosen 2.3 g/cm³, so its chemistry is assumed, and a deposited film has more defects. The learned potential PET-MAD-S 1.6 then relaxed each, with or without a brief anneal, and kept whichever of 50 or more local disturbances lowered it, and r²SCAN+rVV10 relaxed it to zero stress. This case tried 5 of them, with their atoms relaxed again in VASP.", "check_against_measurements": "This case has no verdict of its own. r²SCAN+rVV10's medians, with zero-point energy, were compared with measurements by marks that were set beforehand. For He, Ne, H₂, O₂, Ar and N₂ in plain, melt-quenched amorphous SiO₂ they're 0.07 eV from silica glass's heats of solution on average, and five bind too strongly. That passes the mark of 0.1 eV, but is 64% of their mean size, so it shows little more than that they're small. SiO₂ of ordinary density that was built by bond switching does the same.", "known_errors": "These are in r²SCAN+rVV10, with percentages of the values' mean size. A case's cells scatter by 0.12 eV (33%) on average, as a standard deviation, so a median of five is itself rough. In cells of 22 films, nearly all of light elements, eight k-points, relaxing at the final settings, or single points in a second code (our DFT code) each moved the value by at most 0.006 eV (under 2%) on average, as did eight copies of the cell with one molecule, in the learned potential. A harder search from another seed found a site more than 0.05 eV lower in 1 of 30 cells, by 0.38 eV (57% of that one).", "film_alone": {"atoms_in_a_cell": {"Si": 42, "C": 10, "O": 64}, "density_g_per_cm3": 2.39, "median_gap_at_Γ_eV": {"r²SCAN+rVV10": 5.06, "rev-vdW-DF2": 4.44, "PBE0-D3(BJ)": 6.71, "r²SCAN": 5.12}}, "definitions": "A cell's energy of solution is that of moving one molecule or atom from the vacuum to the lowest site found in that cell, and is negative where it binds. The gas has to stay whole, with no new covalent bond, though it may bind to a metal's ion, and H₂O, NH₃, HF and H₂ to any cation. The potential relaxed it from dozens of starts in each cell, and r²SCAN+rVV10 from the lowest few of those. A real film also has rare sites that cells so small lack, which could hold the first of a gas more tightly. The gas's vibrations are harmonic, with the film held. One whose force constant is negative or under 0.05 eV/Å² is listed as soft, and is raised to that wherever it's used. The film's strain energy is that of its atoms as they stand, with the gas taken away, minus the relaxed film's. Two of the film's atoms count as bonded up to 0.33 Å beyond their covalent radii's sum, but not a metal to a metal, Si or Ge, nor two cations that only share an edge. A bond is listed as broken or made only if their distance also changes by more than 0.5 Å.", "cells_with_a_value": 5, "median_energy_of_solution_eV": {"r²SCAN+rVV10": -0.27, "rev-vdW-DF2": -0.27, "PBE0-D3(BJ)": -0.26, "r²SCAN": -0.08}, "methods_with_dispersion_agree": {"on_the_sign": true, "spread_eV": 0.01, "as_a_percent_of_r²SCAN+rVV10's": 4}, "r²SCAN+rVV10's_median_with_the_gas's_zero-point_energy_eV": -0.26, "by_cell": {"cell 1": {"energy_above_the_free_gas_eV": {"r²SCAN+rVV10": -0.29, "rev-vdW-DF2": -0.28, "PBE0-D3(BJ)": -0.27, "r²SCAN": -0.09}, "r²SCAN+rVV10": {"zero-point_energy_above_the_free_gas's_eV": 0.01, "gas's_wavenumbers_per_cm": ["soft", 30, 50], "nearest_contacts_Å": "Ar···O 3.45, Ar···O 3.52, Ar···O 3.53, Ar···O 3.61, Ar···O 3.61, Ar···O 3.62", "gas's_Bader_charge": 0.0, "from_its_centre_to_the_untouched_film's_nearest_atom_Å": 3.45, "film's_largest_move_Å": "O 0.01", "film's_strain_energy_eV": 0.0, "film's_bonds_changed": "none", "film's_atoms_within_4_Å_of_that_centre": "O 2.38 -1.71 1.82; O 2.37 -0.27 -2.60; O -0.01 3.44 -0.77; O -1.60 0.61 3.18; O -3.02 0.17 -1.98; O -3.06 1.92 0.08; O 2.64 0.92 2.33; O 1.61 3.12 1.26; O 3.72 0.46 -0.41; O 0.91 -0.43 3.65; Si 2.45 -0.56 2.99"}}, "cell 2": {"energy_above_the_free_gas_eV": {"r²SCAN+rVV10": -0.25, "rev-vdW-DF2": -0.25, "PBE0-D3(BJ)": -0.24, "r²SCAN": -0.08}, "r²SCAN+rVV10": {"zero-point_energy_above_the_free_gas's_eV": 0.01, "gas's_wavenumbers_per_cm": ["soft", 30, 40], "nearest_contacts_Å": "Ar···O 3.42, Ar···O 3.44, Ar···O 3.52, Ar···O 3.54, Ar···O 3.60, Ar···O 3.69", "gas's_Bader_charge": 0.0, "from_its_centre_to_the_untouched_film's_nearest_atom_Å": 3.41, "film's_largest_move_Å": "O 0.02", "film's_strain_energy_eV": 0.0, "film's_bonds_changed": "none", "film's_atoms_within_4_Å_of_that_centre": "O 0.25 -2.48 -2.34; O -1.67 2.48 -1.69; O -1.54 -3.13 0.41; O -1.33 0.31 3.26; O 1.01 -3.46 0.06; O 2.01 -0.17 -3.09; Si 1.39 -3.28 -1.52; O 1.27 0.89 3.63"}}, "cell 3": {"energy_above_the_free_gas_eV": {"r²SCAN+rVV10": -0.27, "rev-vdW-DF2": -0.27, "PBE0-D3(BJ)": -0.26, "r²SCAN": -0.08}, "r²SCAN+rVV10": {"zero-point_energy_above_the_free_gas's_eV": 0.01, "gas's_wavenumbers_per_cm": ["soft", 40, 50], "nearest_contacts_Å": "Ar···O 3.39, Ar···O 3.46, Ar···O 3.51, Ar···O 3.56, Ar···O 3.59, Ar···O 3.70", "gas's_Bader_charge": 0.0, "from_its_centre_to_the_untouched_film's_nearest_atom_Å": 3.38, "film's_largest_move_Å": "O 0.01", "film's_strain_energy_eV": 0.0, "film's_bonds_changed": "none", "film's_atoms_within_4_Å_of_that_centre": "O 0.01 -2.53 2.25; O 0.93 2.23 2.47; O -3.39 -0.75 0.46; O 1.68 2.57 -1.80; O 2.80 2.18 0.57; O -0.50 -0.50 3.63; O 3.15 -0.49 1.93; O -2.20 -2.62 -1.50; O -0.59 -3.70 0.15; O -3.06 1.85 1.27"}}, "cell 4": {"energy_above_the_free_gas_eV": {"r²SCAN+rVV10": -0.27, "rev-vdW-DF2": -0.24, "PBE0-D3(BJ)": -0.24, "r²SCAN": -0.08}, "r²SCAN+rVV10": {"zero-point_energy_above_the_free_gas's_eV": 0.01, "gas's_wavenumbers_per_cm": [30, 40, 70], "nearest_contacts_Å": "Ar···O 3.33, Ar···O 3.39, Ar···O 3.41, Ar···O 3.45, Ar···O 3.51, Ar···O 3.51", "gas's_Bader_charge": 0.0, "from_its_centre_to_the_untouched_film's_nearest_atom_Å": 3.33, "film's_largest_move_Å": "O 0.01", "film's_strain_energy_eV": 0.0, "film's_bonds_changed": "none", "film's_atoms_within_4_Å_of_that_centre": "O -0.27 3.29 -0.44; O 0.48 -1.78 2.85; O -2.30 -1.38 2.10; O 3.04 1.63 -0.19; O 1.91 -0.90 -2.80; O -2.26 2.13 -1.64; O -2.41 -0.30 -2.54; O 1.74 1.62 -2.60; Si -1.03 -2.33 2.53; O 0.68 3.02 1.83; O -0.96 -3.47 1.32; Si 1.46 0.41 -3.64; Si -3.30 0.97 -1.98; O -0.07 0.01 -3.99"}}, "cell 5": {"energy_above_the_free_gas_eV": {"r²SCAN+rVV10": -0.27, "rev-vdW-DF2": -0.27, "PBE0-D3(BJ)": -0.26, "r²SCAN": -0.09}, "r²SCAN+rVV10": {"zero-point_energy_above_the_free_gas's_eV": 0.01, "gas's_wavenumbers_per_cm": ["soft", 30, 40], "nearest_contacts_Å": "Ar···O 3.41, Ar···O 3.48, Ar···O 3.52, Ar···O 3.60, Ar···O 3.70, Ar···Si 3.84", "gas's_Bader_charge": 0.0, "from_its_centre_to_the_untouched_film's_nearest_atom_Å": 3.4, "film's_largest_move_Å": "O 0.01", "film's_strain_energy_eV": 0.0, "film's_bonds_changed": "none", "film's_atoms_within_4_Å_of_that_centre": "O -1.82 -1.94 2.13; O 1.19 3.26 0.18; O 1.90 1.81 2.35; O 1.22 -2.10 -2.66; O -3.37 -1.53 -0.02; Si -3.25 -1.32 1.58; O -3.30 0.24 2.00; O 0.67 -3.79 -0.66; O -1.13 -1.00 -3.63; O -3.35 2.11 0.24; Si 1.42 3.24 1.79"}}}, "run_times": ["r²SCAN+rVV10 relaxation and vibrations of the free gas, in VASP (1 atoms): 98 s on 16 vCPUs (Intel Xeon).", "single points in r²SCAN+rVV10, then rev-vdW-DF2, then r²SCAN, then PBE0-D3(BJ), in VASP, 16 runs (1 to 117 atoms): 177 to 1,704 s each on 16 vCPUs (AMD EPYC, Intel Xeon).", "r²SCAN+rVV10 relaxation of the film alone, in VASP, 6 runs (116 atoms): 166 to 464 s each on 16 vCPUs (AMD EPYC, Intel Xeon).", "the search for sites and paths with the learned potential PET-MAD-S 1.6, 5 runs (117 atoms): 924 to 1,201 s each on 16 vCPUs (AMD EPYC).", "r²SCAN+rVV10 relaxation of the gas at a site, in VASP, 19 runs (117 atoms): 163 to 2,192 s each on 16 vCPUs (AMD EPYC, Intel Xeon).", "r²SCAN+rVV10 search for the saddle at a top, in VASP, 5 runs (117 atoms): 397 to 1,855 s each on 16 vCPUs (AMD EPYC, Intel Xeon).", "r²SCAN+rVV10 relaxations from both sides of the highest top, in VASP, 5 runs (117 atoms): 1,268 to 3,658 s each on 16 vCPUs (AMD EPYC).", "single points in r²SCAN+rVV10, in VASP, 10 runs (116 atoms): 215 to 456 s each on 16 vCPUs (AMD EPYC, Intel Xeon).", "r²SCAN+rVV10 vibrations of the gas in the held film, in VASP, 10 runs (117 atoms): 362 to 927 s each on 16 vCPUs (AMD EPYC, Intel Xeon)."]}